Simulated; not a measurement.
{"material": "amorphous Ga₂₅As₁₃Sb₇Se₅₅", "family": "selector and phase-change alloys", "design": {"base": "Se", "second": "Sb", "second_percent": 7, "third": "Ga", "third_percent": 25, "fourth": "As", "fourth_percent": 13}, "nominal_atomic_percent": {"As": 13.0, "Ga": 25.0, "Sb": 7.0, "Se": 55.0}, "method": "One cell of this glass, which learned potentials quenched from the melt and DFT then relaxed. One cell's values scatter about the glass's. The melts were cooled under a load, which was chosen to bring six trial glasses near their measured densities. So fast a quench leaves more disorder than a real glass has, and the composition may really crystallise or unmix. VASP then calculated the cells in r²SCAN+rVV10 at one k-point, without spin. A cell counts as relaxed if no force is over 0.15 eV/Å. A learned potential proposes how the ions follow a strain or a field, and directions in which it slides are pinned. That can leave one cell's modulus a fifth too high. The moduli are Voigt's averages, an upper bound. Neighbours are counted within 0.4 Å of the sum of their covalent radii but not across four-membered rings, and their means are over the atoms. The mean bond length averages each kind of bond's median. The formation energy is from the elements' crystals and molecules, whose runs had their own cutoff and k-meshes, with no correction. The electrons' responses are plain r²SCAN's. The spectrum is of independent electrons on a finer mesh, with the empty bands raised by HSE06's shift. Tauc's line is fitted where α is 100,000 to 400,000 per cm. The index is at 1550 nm, from that spectrum alone. The index leaves out the defects' absorption, below the Tauc gap or under 0.25 eV in r²SCAN. A nearly gapless cell's index can be a fifth from the others'.", "check_against_measurements": {"summary": "Against measurements on chalcogenide films and glasses, this method's mean error, and its root-mean-square error in a change, were: density 3% low and 4% (32 cases, and 1 with no value); Young's modulus 14% low and 20% (32 cases); index 7% high and 11% (18 cases); dielectric constant κ 4% high and 24% (8 cases, and 2 with no value); Tauc gap 22% low and 29% (27 cases). Over amorphous materials of all sorts, they were 1% high and 2% for 50 bond lengths, and 1% high and 13% for 53 coordination numbers. Between like materials the Tauc gap did no better than predicting no change. There were too few cases to judge dielectric constant κ. No formation energy or thermal conductivity was compared.", "properties": {"density": {"bar": "met", "least_change_taken_as_resolved": "10%"}, "Young's modulus": {"bar": "missed, with an error in a change of 20%, against a bar of 13% and 44% for predicting no change", "least_change_taken_as_resolved": "22%"}, "refractive index": {"bar": "missed, with an error in a change of 11%, against a bar of 3.5% and 22% for predicting no change", "least_change_taken_as_resolved": "13%"}, "mean bond length": {"bar": "missed, with an error in a change of 2.7% among films, against a bar of 2% and 22% for predicting no change", "least_change_taken_as_resolved": "4%"}, "mean coordination number": {"bar": "missed, with an error in a change of 13% (15% among films), against a bar of 10% and 69% for predicting no change", "least_change_taken_as_resolved": "17%"}}, "failed": {"Tauc gap, between like materials": "an error in a change of 29%, against a bar of 9% and 24% for predicting no change"}}, "atoms_in_the_cell": {"As": 13, "Ga": 26, "Sb": 7, "Se": 56}, "density_g_per_cm3": 4.832, "youngs_modulus_gpa": 28.007, "mean_coordination": 2.961, "mean_bond_length_angstrom": 2.474, "formation_energy_ev_per_atom": -0.396, "bulk_modulus_gpa": 21.289, "shear_modulus_gpa": 10.934, "failures": [], "structure_from_the_learned_potential": {"cubic_cell_side_angstrom": 14.019, "positions_angstrom": {"As": [[8.566, 10.381, 8.34], [3.847, 7.455, 13.771], [12.458, 13.6, 12.877], [1.594, 5.784, 5.524], [6.355, 3.911, 0.024], [5.178, 7.329, 10.359], [10.275, 12.787, 11.868], [2.482, 6.118, 3.274], [7.801, 12.579, 9.273], [2.532, 7.85, 6.527], [12.305, 4.944, 0.091], [5.375, 9.553, 5.233], [5.007, 7.756, 6.891]], "Ga": [[10.396, 6.743, 9.653], [0.463, 11.084, 1.169], [6.409, 11.587, 6.115], [12.693, 1.842, 10.653], [6.355, 1.054, 4.825], [8.998, 10.101, 4.205], [1.861, 13.831, 11.775], [1.452, 10.226, 11.623], [12.435, 1.979, 7.11], [12.692, 10.025, 3.39], [8.808, 6.313, 12.313], [1.493, 3.119, 12.705], [8.977, 3.444, 5.885], [4.648, 1.899, 11.39], [10.108, 0.119, 4.355], [1.569, 4.017, 2.402], [7.881, 3.99, 10.092], [10.319, 9.539, 11.167], [1.871, 2.811, 8.929], [6.948, 12.97, 2.452], [5.574, 3.24, 7.883], [3.864, 11.334, 0.393], [6.882, 13.068, 12.769], [12.115, 3.288, 3.509], [1.454, 7.838, 8.759], [8.699, 2.913, 2.407]], "Sb": [[12.443, 7.895, 6.86], [12.01, 7.663, 13.827], [2.317, 10.089, 5.071], [4.727, 4.606, 3.363], [0.199, 13.154, 4.695], [2.653, 6.371, 10.553], [2.723, 11.38, 7.748]], "Se": [[6.86, 11.39, 11.078], [5.008, 9.197, 8.802], [9.231, 12.288, 2.919], [8.866, 11.506, 6.193], [4.689, 2.275, 5.917], [10.795, 8.658, 3.82], [10.125, 6.838, 7.313], [8.739, 3.62, 0.157], [2.329, 12.461, 1.785], [11.64, 5.305, 2.338], [5.116, 0.546, 13.237], [5.789, 12.921, 7.938], [8.504, 1.02, 6.015], [8.488, 8.013, 10.566], [5.382, 12.876, 4.305], [10.821, 10.63, 9.07], [3.728, 3.906, 12.275], [1.682, 7.972, 12.46], [10.02, 10.768, 13.152], [10.088, 4.646, 10.916], [0.748, 10.13, 9.223], [1.473, 13.5, 7.102], [0.198, 2.299, 3.306], [0.309, 3.643, 10.613], [13.727, 10.69, 5.57], [13.525, 6.695, 4.773], [7.593, 4.659, 7.698], [10.686, 1.547, 2.517], [11.794, 1.925, 12.836], [7.061, 8.759, 3.776], [5.981, 5.93, 1.316], [3.273, 11.771, 11.958], [1.442, 1.009, 13.746], [6.35, 11.521, 0.638], [11.389, 3.767, 5.827], [8.892, 0.25, 13.091], [0.747, 4.914, 0.19], [3.747, 9.107, 1.391], [9.466, 7.343, 0.283], [13.647, 6.31, 8.462], [6.648, 5.227, 11.929], [8.205, 4.595, 3.995], [6.564, 1.966, 9.796], [12.098, 7.836, 11.125], [13.599, 10.837, 12.938], [11.034, 1.747, 8.986], [13.64, 13.556, 10.711], [0.699, 2.571, 6.865], [3.062, 0.832, 9.861], [6.745, 1.407, 2.445], [5.353, 8.661, 12.341], [3.582, 2.791, 1.959], [0.348, 8.897, 2.164], [11.94, 13.752, 5.942], [3.566, 4.501, 8.375], [12.603, 12.2, 2.329]]}}, "structure_relaxed_by_dft": {"cubic_cell_side_angstrom": 14.044, "positions_angstrom": {"As": [[8.611, 10.369, 8.38], [3.857, 7.424, 13.796], [12.555, 13.579, 12.894], [1.626, 5.784, 5.499], [6.365, 3.945, 0.034], [5.349, 7.362, 10.357], [10.367, 12.765, 11.919], [2.457, 6.2, 3.222], [7.86, 12.564, 9.322], [2.567, 7.848, 6.507], [12.272, 4.983, 0.083], [5.335, 9.612, 5.275], [5.05, 7.783, 6.93]], "Ga": [[10.444, 6.723, 9.672], [0.437, 11.083, 1.104], [6.414, 11.643, 6.153], [12.675, 1.867, 10.709], [6.332, 1.103, 4.887], [8.962, 10.111, 4.217], [1.871, 13.84, 11.747], [1.564, 10.211, 11.591], [12.419, 1.968, 7.152], [12.639, 10.035, 3.313], [8.798, 6.35, 12.34], [1.391, 3.086, 12.764], [8.986, 3.465, 5.915], [4.645, 1.926, 11.396], [10.077, 0.139, 4.416], [1.575, 4.054, 2.392], [7.905, 3.992, 10.128], [10.403, 9.533, 11.163], [1.837, 2.788, 8.966], [6.935, 13.029, 2.498], [5.595, 3.243, 7.924], [3.869, 11.342, 0.373], [6.922, 13.135, 12.813], [12.125, 3.309, 3.535], [1.495, 7.753, 8.751], [8.71, 2.928, 2.424]], "Sb": [[12.491, 7.909, 6.854], [11.944, 7.728, 13.883], [2.289, 10.049, 4.935], [4.714, 4.701, 3.37], [0.135, 13.195, 4.652], [2.855, 6.343, 10.553], [2.76, 11.355, 7.605]], "Se": [[6.936, 11.404, 11.149], [5.053, 9.248, 8.837], [9.208, 12.33, 2.978], [8.877, 11.499, 6.226], [4.64, 2.282, 5.995], [10.765, 8.661, 3.82], [10.162, 6.88, 7.328], [8.734, 3.618, 0.152], [2.318, 12.411, 1.803], [11.547, 5.283, 2.317], [5.163, 0.622, 13.269], [5.811, 12.917, 8.042], [8.479, 1.045, 6.091], [8.543, 8.044, 10.571], [5.37, 12.935, 4.357], [10.873, 10.676, 9.085], [3.639, 3.908, 12.367], [1.721, 7.942, 12.454], [10.133, 10.746, 13.187], [10.1, 4.653, 10.987], [0.867, 10.085, 9.207], [1.456, 13.44, 7.054], [0.216, 2.373, 3.389], [0.289, 3.657, 10.644], [13.723, 10.71, 5.474], [13.613, 6.769, 4.749], [7.598, 4.68, 7.747], [10.694, 1.543, 2.567], [11.947, 1.938, 12.961], [6.992, 8.827, 3.772], [6.022, 5.964, 1.362], [3.339, 11.806, 11.957], [1.482, 0.949, 13.768], [6.341, 11.593, 0.657], [11.402, 3.787, 5.873], [8.975, 0.248, 13.087], [0.689, 4.928, 0.193], [3.731, 9.124, 1.356], [9.4, 7.42, 0.289], [13.678, 6.29, 8.457], [6.63, 5.258, 11.937], [8.221, 4.619, 4.019], [6.581, 1.967, 9.84], [12.159, 7.803, 11.157], [13.699, 10.854, 12.85], [11.017, 1.751, 9.041], [13.679, 13.591, 10.696], [0.66, 2.549, 6.925], [3.079, 0.834, 9.852], [6.735, 1.436, 2.5], [5.382, 8.646, 12.392], [3.605, 2.86, 1.939], [0.204, 8.85, 2.013], [11.931, 13.763, 5.96], [3.544, 4.501, 8.418], [12.583, 12.206, 2.228]]}}, "run_times": ["melt and quench on a learned NEP in LAMMPS, and an anneal on PET-MAD-S 1.6, 6 runs (98 to 102 atoms): 1,111 to 1,185 s each on 4 vCPUs (AMD EPYC).", "r²SCAN+rVV10 relaxation in VASP, 6 runs (98 to 102 atoms): 462 to 1,043 s each on 16 vCPUs (AMD EPYC, Intel Xeon).", "r²SCAN response to a field in VASP, with no result: 143 s on 16 vCPUs (AMD EPYC).", "r²SCAN+rVV10 elastic constants in VASP, 6 runs (98 to 102 atoms): 813 to 1,466 s each on 16 vCPUs (AMD EPYC, Intel Xeon).", "HSE06 levels in VASP, 4 runs (98 to 102 atoms): 184 to 199 s each on 16 vCPUs (AMD EPYC).", "r²SCAN optical spectrum in VASP, 4 runs (98 to 102 atoms): 494 to 749 s each on 16 vCPUs (AMD EPYC).", "r²SCAN response to a field in VASP, 3 runs (98 to 102 atoms): 1,745 to 3,174 s each on 16 vCPUs (AMD EPYC).", "r²SCAN+rVV10 force constants in VASP, 3 runs (98 to 102 atoms): 468 to 591 s each on 16 vCPUs (AMD EPYC, Intel Xeon)."]}